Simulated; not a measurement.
{"formula": "Ba5Mg4Au4", "space_group": "I4/m", "property": "relaxed structure and formation energy", "method": {"name": "r²SCAN", "program": "dft", "known_error": "On alloys and other crystals with few anions or none in our tests, it missed measured formation enthalpies by 0.05 eV per atom and volumes by 1.5% on average. Its competing phases and elements may have used any of our builds. Put on one zero, their energies agreed within 0.13 meV per atom in nine of ten, but about one magnetic run in fifty ended in another state."}, "notes": ["A learned potential took the relaxation's first steps, and DFT finished it. No distortion of lower symmetry was looked for, except any that an order of spins or orbitals brings, so the crystal may be unstable against one.", "The values with spin–orbit coupling rest on a further run, with no atom moved. All the others leave it out.", "The hull is built from a list of measured and predicted phases of these elements, in the same method. Most of those were relaxed by a learned potential and then loosely by DFT, which in a few left the potential's cell as it was.", "In our tests the cohesive energies of 22 transition metals missed by 0.4 eV per atom on average, and a compound carries its elements' errors in proportion.", "The states at the Fermi level are averaged over about 0.1 eV.", "A label such as Ba1 counts that element's sites, in the structure's order.", "The formation energy is relative to bcc Ba, hcp Mg and fcc Au.", "Our list of phases has no other structure of this formula, so none was compared."], "values": {"formation_energy_eV_per_atom": -0.518, "energy_above_hull_meV_per_atom": 32, "cohesive_energy_eV_per_atom": 2.88, "band_gap_eV": 0.0, "states_at_fermi_level_per_eV_per_atom": 0.74, "unenhanced_sommerfeld_coefficient_mJ_per_K2_per_mol_of_atoms": 1.75, "density_g_per_cm3": 6.52, "volume_Å3_per_atom": 30.78, "magnetic_order": "none", "formation_energy_with_spin_orbit_eV_per_atom": -0.526, "band_gap_with_spin_orbit_eV": 0.0, "states_at_fermi_level_with_spin_orbit_per_eV_per_atom": 0.72, "dimensions_of_bonding": 3, "is_polar": false, "nearest_neighbours_Å": {"Mg–Au": 2.82, "Ba–Au": 3.37}, "neighbours": {"Ba1": "4 Au at 3.64 Å and 8 Ba at 3.97 Å [distorted cuboctahedron]", "Ba2": "5 Au (1 at 3.37, 2 at 3.48 and 2 at 3.63 Å), 4 Mg (1 at 3.62, 2 at 3.81 and 1 at 3.91 Å) and 4 Ba (2 at 3.97 and 2 at 4.03 Å)", "Mg": "3 Au (1 at 2.82 and 2 at 2.88 Å), 5 Mg (1 at 3.12 and 4 at 3.25 Å) and 4 Ba (1 at 3.62, 2 at 3.81 and 1 at 3.91 Å) [1 more Au at 3.83 Å]", "Au": "3 Mg (1 at 2.82 and 2 at 2.88 Å) and 6 Ba at 3.37 to 3.64 Å"}, "lowest_mixture_of_other_formulas": [{"formula": "BaMg2Au", "space_group": "Cmcm", "share_of_atoms": 0.615, "formation_energy_eV_per_atom": -0.483, "structure_is_from": "OQMD"}, {"formula": "Ba3Au2", "space_group": "R-3", "share_of_atoms": 0.385, "formation_energy_eV_per_atom": -0.657, "structure_is_from": "the Materials Project"}], "energy_above_that_mixture_meV_per_atom": 32}, "structure": {"cell": {"a": 12.963, "c": 4.763}, "sites": [["Ba", "2a", 0, 0, 0], ["Ba", "8h", 0.2941, 0.3674, 0], ["Mg", "8h", 0.0997, 0.5674, 0], ["Au", "8h", 0.0507, 0.276, 0]], "relaxed_in": "r²SCAN", "before_relaxation": {"source": "a calculated one from the Alexandria database", "space_group": "I4/m", "cell": {"a": 13.141, "c": 4.761}, "sites": [["Ba", "2a", 0, 0, 0], ["Ba", "8h", 0.2932, 0.3681, 0], ["Mg", "8h", 0.1002, 0.5694, 0], ["Au", "8h", 0.0504, 0.274, 0]]}}, "notes_on_the_results": {"notes": ["The relaxed crystal is itself among the listed phases, one from Alexandria.", "No lower state came from starting with parallel spins."]}, "run_times": {"relaxation_and_ground_state": ["The learned potential PET-MAD, first guess at the structure, which DFT may not use (13 atoms): 13 s on 4 vCPUs (AMD EPYC).", "r²SCAN single point, 4 runs (13 atoms): from 12 s (81 k-points, light settings) to 47 s (24 k-points, spin-polarised) on 4 vCPUs (AMD EPYC), summing to 1.7 min.", "r²SCAN single point (13 atoms, 324 k-points): 16 s on 16 vCPUs (AMD EPYC).", "r²SCAN relaxation (13 atoms, 96 k-points, 4 steps): 11 s on 16 vCPUs (AMD EPYC).", "r²SCAN single point with band energies (13 atoms, 135 k-points, bands at 101 k-points): 16 s on 16 vCPUs (AMD EPYC).", "r²SCAN single point with density of states (13 atoms, 81 k-points, 648-point k-mesh for the density of states): 15 s on 16 vCPUs (AMD EPYC).", "r²SCAN+SOC single point with density of states (13 atoms, 81 k-points, 648-point k-mesh for the density of states): 46 s on 16 vCPUs (AMD EPYC).", "Together these used 35 vCPU-minutes."]}}